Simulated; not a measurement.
{"material": "amorphous SiO₂/largely crystalline HfO₂ with an oxide layer of 75% Ag and 25% Mg", "family": "dipole layers between amorphous silica and largely crystalline hafnia", "design": {"dopant": "Mg", "codopant": "Ag", "share": 75}, "added_cations_1e14_per_cm2": {"Ag": 5.44, "Mg": 1.81}, "method": "Learned potentials made this structure. NEP89 quenched the two films, and PET-MAD relaxed them, and then, with every mass set to 25 u, melted the middle of the stack at 5000 K, held it at 3200 K for 4.5 ps, cooled it to 1400 K in 9 ps and then to 100 K, and relaxed it. r²SCAN in our DFT code at 500 eV (PAW, Γ point, dipole correction) then relaxed it for up to 12 steps, towards 0.12 eV/Å. Atoms tagged 0 stayed where the potentials put them, and those tagged 2 moved as one body. The undoped stacks' and crystalline oxides' values were calculated beforehand in our DFT code, with the same PAW files. A threshold shift is the vacuum step of a blank, which is the same stack with a layer of HfO₂, less this stack's.", "check_against_measurements": {"summary": "This method missed its check against measured shifts twice. At first, against the stack with no layer, only three of La, Al, Y, Mg and Sc had the right sign, where four were asked. The blank was brought in after that, and Ti, Ta, Sr and three lanthanides were tried, the last with Y standing in for them in the melt. Differences between layers were then 0.32 V off (root mean square), where 0.25 was allowed and predicting no change gives 0.44. Against the blank, ten of the 11 shifts were too negative, and two of the three measured as positive weren't reproduced. The most negative shift was about twice the largest reported for it, and for the four new elements with negative measured shifts, differences were no better than predicting none. So the check supports a large change's direction, and not its size. Most measured doses are unknown, and two values are inferred from abstracts. The other elements, and the gap, thickness and energy, are unchecked.", "properties": {"threshold shift": {"bar": "missed, with differences between layers 0.32 V off, where 0.25 was allowed and predicting no change gives 0.44, and two of three measured positive shifts not reproduced", "least_change_taken_as_resolved": "0.75 V"}}}, "limits": "There is no silicon channel, gate metal or fixed charge, and the layer was put at the interface by hand. The potentials have no explicit long-range electrostatics. PET-MAD's energies favour large dipoles more than r²SCAN's do, so it probably exaggerates differences between layers. The slab's free faces can set its gap. The melt's height is fixed by an assumed volume for each oxide, which the added thickness mostly repeats.", "zero_of_the_shifts": "The blank only adds HfO₂ to HfO₂, which should shift nothing, yet its vacuum step lies 0.26 ± 0.05 V from that of the stack with no layer, for an unknown cause. So the zero of these shifts is unsure by about that much, and those from the blank were mostly more negative than the measured ones.", "cells": 123, "threshold_shift_V": {"mean": -0.831, "standard_error": 0.078}, "added_thickness_angstrom": {"mean": 1.841, "standard_error": 0.023}, "slab_gap_r2SCAN_plus_HSE06_opening_eV": {"mean": 3.374, "standard_error": 0.051}, "energy_per_cation_from_crystalline_oxide_eV": {"mean": 0.087, "standard_error": 0.034}, "single_cells_shifts_V": [-0.56, -0.78, -0.22, -0.15, -2.54, -0.79, -0.26, 0.5, -1.6, -1.51, -0.91, 0.25, -0.55, -0.08, -1.06, -1.02, -2.03, -0.26, -1.75, -0.24, -0.14, 0.65, 0.4, 0.1, -0.66, 0.08, -1.18, -0.36, 0.69, -0.81, -1.21, 0.18, -2.9, -1.13, -0.26, -1.42, -0.96, -1.07, 0.48, -1.36, -1.09, -0.9, -1.5, 1.12, 0.67, -0.43, -0.41, 0.24, -1.47, 0.2, -3.34, -3.18, -1.66, -0.71, -1.22, -2.56, -0.47, 0.1, -1.72, -1.23, -0.52, -2.05, -1.58, -1.11, -1.1, -0.52, 0.13, -0.59, -0.24, 0.41, -0.97, -0.16, -1.29, -2.47, -1.42, -1.53, -0.72, -1.49, -1.71, -0.32, -0.27, -0.96, -2.07, -1.73, -2.55, -0.18, -1.46, -0.11, -0.32, -0.52, -0.21, -1.04, -1.38, -1.08, -1.96, -0.68, -2.07, 1.09, -1.12, -1.07, 0.22, -2.18, -2.09, -0.33, -1.65, -0.44, -0.23, -1.06, -0.47, 0.11, -0.79, -0.77, -0.23, -0.28, -0.46, -0.64, -0.82, -0.84, -0.45, -2.27, -0.59, -0.42, -0.6], "report": "Means over 123 cells, each ± its standard error. Of its oxygens, 57% also bind Si and 57% Hf. Its depths have a standard deviation of 2.1 Å.\nMg: effective coordination number 4.1, with Mg–O bonds of 2.01 Å. Of its oxygens, 47% also bind Si and 66% Hf. Its depths have a standard deviation of 2.3 Å.\nAgainst the stack with no layer, Si–O–Si bridges change by −1.1 ± 0.2 a cell, and oxygens on just one Si by +2.4 ± 0.3. Against the blank, whose HfO₂ itself opens about two bridges, they change by +0.9 ± 0.2 and −1.7 ± 0.3.\nThickness added to the stack with no layer: +1.84 ± 0.02 Å. The melt was held 1.87 Å taller, by an assumed 25.8 Å³ for each added cation with its oxygen, so this thickness mostly repeats an input.\nGap of the whole slab: 3.37 ± 0.05 eV, against 5.09 in the blank. It is r²SCAN's mean of 2.27 eV, plus the 1.10 eV that HSE06 adds in 4 of the cells.\nIn r²SCAN the highest filled state lies 50% on Ag, 46% on O, with 5% in the two unmelted outer layers. In r²SCAN the lowest empty state lies 48% on Ag, 42% on O, with 6% in the two unmelted outer layers. A state's shares are as our DFT code divides it among the atoms, and another division would give other shares.\nEnergy to take in a cation from Ag₂O (space group 224, relaxed in r²SCAN in VASP) and MgO (space group 225, relaxed in r²SCAN in VASP): +0.09 ± 0.03 eV. It includes what the fast quench leaves in the glass.\nr²SCAN's root mean square force on the melted atoms was 0.21 eV/Å before it relaxed them. The largest force left in a cell has a median of 0.11 eV/Å, and is at most 1.67.", "run_times": ["melt and quench of 2 cells with the learned potential PET-MAD, 64 runs (157 atoms): 2,581 to 6,597 s each on 4 vCPUs (AMD EPYC, Intel Xeon).", "r²SCAN relaxation in our DFT code, 125 runs (157 atoms): 120 to 1,118 s each on 16 vCPUs (AMD EPYC, Intel Xeon).", "HSE06 single point in our DFT code, 4 runs (157 atoms): 373 to 488 s each on 16 vCPUs (AMD EPYC)."]}